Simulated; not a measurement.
{"material": "Bi(0001) on TiO₂(101) (rutile structure)", "family": "metal films on oxides and halides", "design": {"metal": "Bi(0001)", "substrate": "TiO2(101)"}, "interface": "Bi(0001) on TiO₂(101) (rutile structure)", "metal_structure": "α-arsenic", "model": "A clean film on a clean face, at 0 K. It is strained to a common cell with at least six of its atoms to a layer, and never to a smaller one or a multiple of that, even where the two lattices match, so it usually meets the face at many different sites. The work of adhesion is the work to part them, or twice the metal's surface energy if that is less. The contact angle follows from it by the Young–Dupré equation.", "method": "r²SCAN+rVV10 with PAW at 450 eV, in the DFT code. The learned potential PET-MAD searched for the face's reconstruction and the film's placing, and DFT relaxed the lowest that it found, with the ceramic's lower half held and the film's outer layers rigid. There is no dipole correction. Each material's crystal and surface energy, and an insulator's band edges, were calculated once beforehand, and aren't among this design's timed runs.", "check_against_measurements": {"summary": "The work of adhesion was compared with published wetting, mostly read at second hand (Harding 1970, Ogino 1973, Li 1992, Gladkikh 2015, and others). Nearly all is of liquid drops, whose works were divided by 0.78, the median ratio of the liquids' measured tensions to the calculated surface energies. On 46 pairs, changes were 0.73 J/m² off, against 0.84 for predicting none, but changes of substrate alone were no better than predicting none, and Fe, Co and Ni on silica came out about 1 J/m² too low. So the least change is supported only for a change of metal. A single contact angle, fitted to all pairs, does better, at 0.60. Pairs that reacted in the laboratory were left out, though some are allowed here, such as Ti on MgO. The angle was not scored, and the height and the barrier are unchecked. Three pairs that were found later, on Y₂O₃ and BaTiO₃, were missed by 0.4 to 0.6 J/m², and leave those figures nearly as they are. Only 16 of the listed crystals were compared, so the rest are unchecked, as are films of Sb, Bi and compounds.", "properties": {"work of adhesion": {"bar": "missed, with an error in a change of 0.73 J/m² where at most 0.45 was allowed, and 73% of signs right where 80% were needed", "least_change_taken_as_resolved": "0.8 J/m²"}}, "failed": {"a work of adhesion's change between two substrates": "an error in a change of 0.68 J/m², against a bar of 0.45 and 0.60 for predicting no change"}}, "warnings": ["A barrier below about 1 eV may be no barrier at all, since r²SCAN's Fermi level stops near its own conduction edge, which lies up to 0.8 eV below HSE06's.", "There is no Hubbard U, and no spin unless the metal is a magnet, so electrons that pass to the oxide's cations are poorly described.", "There is no spin–orbit coupling, which weakens the bonds of metallic bismuth, and lowers the conduction edge of a compound of lead or bismuth."], "work_of_adhesion_J_per_m2": 0.33, "work_to_part_J_per_m2": 0.33, "work_to_part_before_sides_relax_J_per_m2": 0.36, "work_to_part_by_PET_MAD_J_per_m2": 0.18, "given_back_as_sides_relax_J_per_m2": {"film": 0.01, "ceramic": 0.02}, "contact_angle_degrees": 86, "metal_surface_energy_J_per_m2": 0.31, "ceramic_surface_energy_mean_of_both_faces_J_per_m2": 1.44, "first_layer_above_highest_ceramic_atom_angstrom": 2.56, "first_layer_to_nearest_ceramic_atom": {"Bi–O": {"least_angstrom": 2.78, "mean_angstrom": 3.05, "film_atoms": 7, "film_atoms_near_the_least": 4, "near_means_within_angstrom": 0.35}, "Bi–Ti": {"least_angstrom": 3.42, "mean_angstrom": 3.7, "film_atoms": 7, "film_atoms_near_the_least": 4, "near_means_within_angstrom": 0.35}}, "in_the_top_angstrom_of_a_cell_of_the_bare_face": "2 O and 2 Ti", "area_angstrom2": 124.9, "film_principal_strains": [0.048, -0.0378], "angle_as_laid_between_film_shortest_in_plane_bond_and_face_shortest_repeat_degrees": 0.0, "k_mesh": [6, 1, 1], "electron_barrier_with_HSE06_edges_eV": 0.48, "ceramic_HSE06_gap_on_its_mesh_eV": 3.39, "barrier_range_over_the_middle_atoms_eV": 0.49, "barrier_definition": "The bulk's HSE06 conduction edge, lined up on the electrostatic potential at the slab's middle atoms, less the slab's r²SCAN+rVV10 Fermi level. The range is the span of those atoms' line-ups. That span is between single sites of a thin, relaxed slab, and isn't the mean's error. In 173 test designs the innermost atoms alone moved the mean by at most about 0.25 eV.", "bulk_HSE06_and_r2SCAN_edges_seconds_on_16_CPUs": 7, "crystals": ["Bi is indexed in R-3m, with a = 4.521 Å, c = 12.034 Å, as DFT relaxed it. It started from the Crystallography Open Database's entry 9009658, which PET-MAD relaxed first."], "structure_relaxed_by_PET_MAD": {"cell_angstrom": [[0.0, 4.583, 0.0], [-27.258, 0.0, 0.0], [0.0, 0.0, 32.578]], "elements": ["O", "O", "O", "O", "O", "O", "O", "O", "O", "O", "Ti", "Ti", "Ti", "Ti", "Ti", "Ti", "Ti", "Ti", "Ti", "Ti", "O", "O", "O", "O", "O", "O", "O", "O", "O", "O", "O", "O", "O", "O", "O", "O", "O", "O", "O", "O", "Ti", "Ti", "Ti", "Ti", "Ti", "Ti", "Ti", "Ti", "Ti", "Ti", "O", "O", "O", "O", "O", "O", "O", "O", "O", "O", "O", "O", "O", "O", "O", "O", "O", "O", "O", "O", "Ti", "Ti", "Ti", "Ti", "Ti", "Ti", "Ti", "Ti", "Ti", "Ti", "O", "O", "O", "O", "O", "O", "O", "O", "O", "O", "O", "O", "O", "O", "O", "O", "O", "O", "O", "O", "Ti", "Ti", "Ti", "Ti", "Ti", "Ti", "Ti", "Ti", "Ti", "Ti", "O", "O", "O", "O", "O", "O", "O", "O", "O", "O", "Bi", "Bi", "Bi", "Bi", "Bi", "Bi", "Bi", "Bi", "Bi", "Bi", "Bi", "Bi", "Bi", "Bi", "Bi", "Bi", "Bi", "Bi", "Bi", "Bi", "Bi", "Bi", "Bi", "Bi", "Bi", "Bi", "Bi", "Bi", "Bi", "Bi", "Bi", "Bi", "Bi", "Bi", "Bi", "Bi", "Bi", "Bi", "Bi", "Bi", "Bi", "Bi"], "positions_angstrom": [[-4.374, 3.26, 5.5], [-9.826, 3.26, 5.5], [-15.277, 3.26, 5.5], [-20.729, 3.26, 5.5], [-26.18, 3.26, 5.5], [-1.648, 3.615, 5.5], [-7.1, 3.615, 5.5], [-12.551, 3.615, 5.5], [-18.003, 3.615, 5.5], [-23.455, 3.615, 5.5], [-3.099, 4.341, 6.308], [-8.551, 4.341, 6.308], [-14.002, 4.341, 6.308], [-19.454, 4.341, 6.308], [-24.906, 4.341, 6.308], [-0.374, 2.534, 6.308], [-5.825, 2.534, 6.308], [-11.277, 2.534, 6.308], [-16.728, 2.534, 6.308], [-22.18, 2.534, 6.308], [-2.025, 1.386, 6.947], [-7.477, 1.386, 6.947], [-12.928, 1.386, 6.947], [-18.38, 1.386, 6.947], [-23.832, 1.386, 6.947], [-4.751, 0.906, 6.947], [-10.203, 0.906, 6.947], [-15.654, 0.906, 6.947], [-21.106, 0.906, 6.947], [-26.558, 0.906, 6.947], [-0.508, 3.21, 7.987], [-5.959, 3.21, 7.987], [-11.411, 3.21, 7.987], [-16.863, 3.21, 7.987], [-22.314, 3.21, 7.987], [-3.234, 3.666, 7.987], [-8.685, 3.666, 7.987], [-14.137, 3.666, 7.987], [-19.589, 3.666, 7.987], [-25.04, 3.666, 7.987], [-4.836, 0.157, 8.648], [-10.287, 0.157, 8.648], [-15.739, 0.157, 8.648], [-21.191, 0.157, 8.648], [-26.642, 0.157, 8.648], [-2.11, 2.135, 8.649], [-7.561, 2.135, 8.649], [-13.013, 2.135, 8.649], [-18.465, 2.135, 8.649], [-23.916, 2.135, 8.649], [-3.622, 1.395, 9.462], [-9.074, 1.395, 9.462], [-14.526, 1.395, 9.462], [-19.977, 1.395, 9.462], [-25.429, 1.395, 9.462], [-0.896, 0.897, 9.462], [-6.348, 0.897, 9.462], [-11.8, 0.897, 9.462], [-17.251, 0.897, 9.462], [-22.703, 0.897, 9.462], [-2.092, 3.188, 10.446], [-7.544, 3.185, 10.449], [-12.992, 3.183, 10.451], [-18.444, 3.191, 10.447], [-23.901, 3.186, 10.45], [-4.821, 3.687, 10.447], [-10.266, 3.687, 10.446], [-15.72, 3.691, 10.452], [-21.173, 3.688, 10.443], [-26.624, 3.686, 10.444], [-0.871, 4.419, 11.248], [-6.334, 4.42, 11.249], [-11.781, 4.417, 11.24], [-17.232, 4.424, 11.263], [-22.679, 4.421, 11.237], [-3.602, 2.458, 11.238], [-9.053, 2.453, 11.248], [-14.514, 2.456, 11.245], [-19.946, 2.458, 11.247], [-25.415, 2.453, 11.245], [-5.205, 1.361, 11.911], [-10.651, 1.365, 11.921], [-16.106, 1.369, 11.926], [-21.557, 1.37, 11.91], [-27.006, 1.358, 11.937], [-2.47, 0.926, 11.912], [-7.93, 0.925, 11.936], [-13.379, 0.92, 11.912], [-18.83, 0.933, 11.933], [-24.291, 0.926, 11.906], [-3.706, 3.193, 12.969], [-9.155, 3.199, 12.977], [-14.597, 3.186, 12.977], [-20.066, 3.214, 12.967], [-25.509, 3.2, 12.974], [-0.981, 3.665, 12.969], [-6.426, 3.668, 12.973], [-11.873, 3.682, 12.975], [-17.328, 3.679, 12.975], [-22.788, 3.686, 12.971], [-2.614, 0.23, 13.563], [-8.081, 0.24, 13.6], [-13.519, 0.233, 13.567], [-18.982, 0.256, 13.603], [-24.443, 0.235, 13.558], [-5.358, 2.049, 13.566], [-10.796, 2.051, 13.577], [-16.245, 2.042, 13.596], [-21.705, 2.066, 13.561], [-27.154, 2.036, 13.607], [-1.341, 1.298, 14.444], [-6.783, 1.311, 14.447], [-12.25, 1.343, 14.437], [-17.696, 1.332, 14.449], [-23.157, 1.333, 14.412], [-4.065, 0.962, 14.416], [-9.519, 0.974, 14.454], [-14.971, 0.929, 14.426], [-20.427, 1.004, 14.434], [-25.864, 0.963, 14.455], [-31.252, 5.465, 17.264], [-27.308, 3.472, 17.197], [-23.463, 6.047, 17.239], [-19.48, 4.06, 17.19], [-15.664, 6.756, 17.244], [-11.744, 4.76, 17.164], [-35.117, 2.881, 17.152], [-32.576, 3.118, 18.838], [-28.606, 5.722, 18.779], [-24.752, 3.703, 18.844], [-20.811, 6.295, 18.747], [-16.941, 4.41, 18.837], [-13.033, 6.979, 18.76], [-36.415, 5.112, 18.747], [-33.739, 5.599, 21.454], [-29.845, 3.634, 21.454], [-25.951, 6.253, 21.454], [-22.057, 4.289, 21.454], [-18.163, 6.908, 21.454], [-14.269, 4.944, 21.454], [-10.375, 2.98, 21.454], [-31.143, 5.817, 23.067], [-27.249, 3.853, 23.067], [-23.355, 6.472, 23.067], [-19.461, 4.507, 23.067], [-15.567, 7.126, 23.067], [-11.673, 5.162, 23.067], [-35.037, 3.198, 23.067], [-32.441, 3.416, 25.466], [-28.547, 6.035, 25.466], [-24.653, 4.071, 25.466], [-20.759, 6.69, 25.466], [-16.865, 4.726, 25.466], [-12.971, 7.345, 25.466], [-36.335, 5.38, 25.466], [-33.739, 5.599, 27.078], [-29.845, 3.634, 27.078], [-25.951, 6.253, 27.078], [-22.057, 4.289, 27.078], [-18.163, 6.908, 27.078], [-14.269, 4.944, 27.078], [-10.375, 2.98, 27.078]]}, "structure_relaxed_by_DFT": {"cell_angstrom": [[0.0, 4.583, 0.0], [-27.258, 0.0, 0.0], [0.0, 0.0, 32.578]], "elements": ["O", "O", "O", "O", "O", "O", "O", "O", "O", "O", "Ti", "Ti", "Ti", "Ti", "Ti", "Ti", "Ti", "Ti", "Ti", "Ti", "O", "O", "O", "O", "O", "O", "O", "O", "O", "O", "O", "O", "O", "O", "O", "O", "O", "O", "O", "O", "Ti", "Ti", "Ti", "Ti", "Ti", "Ti", "Ti", "Ti", "Ti", "Ti", "O", "O", "O", "O", "O", "O", "O", "O", "O", "O", "O", "O", "O", "O", "O", "O", "O", "O", "O", "O", "Ti", "Ti", "Ti", "Ti", "Ti", "Ti", "Ti", "Ti", "Ti", "Ti", "O", "O", "O", "O", "O", "O", "O", "O", "O", "O", "O", "O", "O", "O", "O", "O", "O", "O", "O", "O", "Ti", "Ti", "Ti", "Ti", "Ti", "Ti", "Ti", "Ti", "Ti", "Ti", "O", "O", "O", "O", "O", "O", "O", "O", "O", "O", "Bi", "Bi", "Bi", "Bi", "Bi", "Bi", "Bi", "Bi", "Bi", "Bi", "Bi", "Bi", "Bi", "Bi", "Bi", "Bi", "Bi", "Bi", "Bi", "Bi", "Bi", "Bi", "Bi", "Bi", "Bi", "Bi", "Bi", "Bi", "Bi", "Bi", "Bi", "Bi", "Bi", "Bi", "Bi", "Bi", "Bi", "Bi", "Bi", "Bi", "Bi", "Bi"], "positions_angstrom": [[-4.374, 3.26, 5.5], [-9.826, 3.26, 5.5], [-15.277, 3.26, 5.5], [-20.729, 3.26, 5.5], [-26.18, 3.26, 5.5], [-1.648, 3.615, 5.5], [-7.1, 3.615, 5.5], [-12.551, 3.615, 5.5], [-18.003, 3.615, 5.5], [-23.455, 3.615, 5.5], [-3.099, 4.341, 6.308], [-8.551, 4.341, 6.308], [-14.002, 4.341, 6.308], [-19.454, 4.341, 6.308], [-24.906, 4.341, 6.308], [-0.374, 2.534, 6.308], [-5.825, 2.534, 6.308], [-11.277, 2.534, 6.308], [-16.728, 2.534, 6.308], [-22.18, 2.534, 6.308], [-2.025, 1.386, 6.947], [-7.477, 1.386, 6.947], [-12.928, 1.386, 6.947], [-18.38, 1.386, 6.947], [-23.832, 1.386, 6.947], [-4.751, 0.906, 6.947], [-10.203, 0.906, 6.947], [-15.654, 0.906, 6.947], [-21.106, 0.906, 6.947], [-26.558, 0.906, 6.947], [-0.508, 3.21, 7.987], [-5.959, 3.21, 7.987], [-11.411, 3.21, 7.987], [-16.863, 3.21, 7.987], [-22.314, 3.21, 7.987], [-3.234, 3.666, 7.987], [-8.685, 3.666, 7.987], [-14.137, 3.666, 7.987], [-19.589, 3.666, 7.987], [-25.04, 3.666, 7.987], [-4.836, 0.157, 8.648], [-10.287, 0.157, 8.648], [-15.739, 0.157, 8.648], [-21.191, 0.157, 8.648], [-26.642, 0.157, 8.648], [-2.11, 2.135, 8.649], [-7.561, 2.135, 8.649], [-13.013, 2.135, 8.649], [-18.465, 2.135, 8.649], [-23.916, 2.135, 8.649], [-3.622, 1.395, 9.462], [-9.074, 1.395, 9.462], [-14.526, 1.395, 9.462], [-19.977, 1.395, 9.462], [-25.429, 1.395, 9.462], [-0.896, 0.897, 9.462], [-6.348, 0.897, 9.462], [-11.8, 0.897, 9.462], [-17.251, 0.897, 9.462], [-22.703, 0.897, 9.462], [-2.091, 3.183, 10.416], [-7.544, 3.18, 10.419], [-12.989, 3.17, 10.426], [-18.442, 3.186, 10.421], [-23.905, 3.176, 10.422], [-4.822, 3.698, 10.422], [-10.263, 3.697, 10.418], [-15.718, 3.7, 10.432], [-21.173, 3.69, 10.412], [-26.624, 3.69, 10.419], [-0.874, 4.441, 11.242], [-6.36, 4.436, 11.235], [-11.799, 4.426, 11.215], [-17.24, 4.444, 11.266], [-22.69, 4.42, 11.211], [-3.613, 2.454, 11.214], [-9.065, 2.435, 11.238], [-14.538, 2.437, 11.24], [-19.942, 2.437, 11.235], [-25.437, 2.434, 11.24], [-5.222, 1.377, 11.882], [-10.665, 1.387, 11.902], [-16.118, 1.384, 11.918], [-21.565, 1.374, 11.888], [-27.015, 1.368, 11.938], [-2.483, 0.913, 11.895], [-7.938, 0.918, 11.931], [-13.397, 0.894, 11.889], [-18.834, 0.921, 11.926], [-24.303, 0.912, 11.884], [-3.701, 3.193, 12.937], [-9.143, 3.21, 12.94], [-14.565, 3.169, 12.952], [-20.06, 3.226, 12.926], [-25.494, 3.204, 12.945], [-0.975, 3.656, 12.931], [-6.416, 3.663, 12.939], [-11.851, 3.699, 12.944], [-17.309, 3.667, 12.951], [-22.786, 3.675, 12.933], [-2.629, 0.199, 13.55], [-8.095, 0.222, 13.623], [-13.518, 0.208, 13.562], [-19.0, 0.228, 13.624], [-24.46, 0.216, 13.545], [-5.38, 2.068, 13.543], [-10.805, 2.093, 13.567], [-16.251, 2.06, 13.624], [-21.719, 2.091, 13.539], [-27.17, 2.059, 13.641], [-1.342, 1.279, 14.411], [-6.777, 1.29, 14.421], [-12.263, 1.376, 14.37], [-17.691, 1.313, 14.416], [-23.14, 1.293, 14.348], [-4.067, 0.978, 14.34], [-9.525, 0.996, 14.42], [-14.978, 0.891, 14.373], [-20.418, 1.038, 14.388], [-25.857, 0.982, 14.432], [-31.178, 5.5, 17.117], [-27.291, 3.57, 16.916], [-23.428, 6.202, 17.091], [-19.469, 4.123, 16.968], [-15.63, 6.935, 16.972], [-11.692, 4.73, 16.959], [-35.105, 2.953, 16.885], [-32.583, 3.155, 18.638], [-28.512, 5.821, 18.581], [-24.773, 3.846, 18.663], [-20.755, 6.372, 18.576], [-16.904, 4.573, 18.587], [-13.019, 6.977, 18.553], [-36.36, 5.175, 18.537], [-33.743, 5.563, 21.072], [-29.849, 3.599, 21.072], [-25.955, 6.218, 21.072], [-22.061, 4.254, 21.072], [-18.167, 6.873, 21.072], [-14.273, 4.908, 21.072], [-10.379, 2.944, 21.072], [-31.147, 5.781, 22.684], [-27.253, 3.817, 22.684], [-23.359, 6.436, 22.684], [-19.465, 4.472, 22.684], [-15.571, 7.091, 22.684], [-11.677, 5.127, 22.684], [-35.041, 3.162, 22.684], [-32.445, 3.381, 25.083], [-28.551, 6.0, 25.083], [-24.657, 4.035, 25.083], [-20.763, 6.654, 25.083], [-16.869, 4.69, 25.083], [-12.975, 7.309, 25.083], [-36.339, 5.345, 25.083], [-33.743, 5.563, 26.696], [-29.849, 3.599, 26.696], [-25.955, 6.218, 26.696], [-22.061, 4.254, 26.696], [-18.167, 6.873, 26.696], [-14.273, 4.908, 26.696], [-10.379, 2.944, 26.696]]}, "run_times": ["search of a film's placings with PET-MAD (162 atoms): 63 s on 16 vCPUs (Intel Xeon).", "r²SCAN+rVV10 relaxation of a slab, 5 runs (42 to 162 atoms): 54 to 516 s each on 16 vCPUs (AMD EPYC, Intel Xeon).", "r²SCAN+rVV10 levels of a slab (162 atoms): 94 s on 16 vCPUs (AMD EPYC)."]}